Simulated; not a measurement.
{"formula": "Sc3RhPdPtGa3", "space_group": "P-6", "property": "orbital make-up of the electronic states", "method": {"name": "r²SCAN, with Löwdin's projections of the states", "program": "our DFT code", "known_error": "In our tests on 61 crystals, our DFT code and VASP agreed within 0.05 eV on a centre and 1 point on a share nine times in ten, but another choice of orbitals often changes a share by 10 to 60% of itself, and typically moves a centre by 0.1 eV, or by 0.3 for an early metal's d and 0.7 for a metal's p."}, "notes": ["Our DFT code projects the states on free atoms' orbitals, made orthogonal by Löwdin's method, and our own script averages over energy, so counts and shares are approximate.", "A shell's centre is the mean energy of the middle 80% of its filled states, over all its element's atoms, and its marks are the means around their 10% and 90% points. Its count includes its share of the bonds, so a formally empty shell has one too.", "Energies are from the Fermi level, and states are counted down to −12 eV, or −17 for Sc 3d, Ga 4s and Ga 4p. A shell may have gaps between its marks, so its centre is a mean and needn't be a level. Weight in a distant band can pull a mark far out, and the centre too.", "Densities of states are of both spins, and are converged to about 5%, except beside narrow peaks and in dips. Those at the Fermi level are averaged over about 0.1 eV, so beside a steep edge they take in its tail.", "The rest of the states lies in shells that aren't named, such as most elements' outer s, or in no orbital, as between the atoms. Most metals' empty p shells aren't projected on, so their neighbours' counts and shares take in part of that weight.", "The d shell of Sc is wide enough to take in part of the neighbours' states, so its weight in the filled states and at the Fermi level can be too high.", "These states are calculated without spin–orbit coupling, which would split Pt 5d."], "structure": {"cell": {"a": 7.286, "c": 3.319}, "sites": [["Sc", "3j", 0.3921, 0.0036, 0], ["Rh", "1a", 0, 0, 0], ["Pd", "1d", "1/3", "2/3", 0.5], ["Pt", "1f", "2/3", "1/3", 0.5], ["Ga", "3k", 0.0025, 0.7278, 0.5]], "relaxed_in": "r²SCAN", "starting_structure": "a calculated one from the Open Quantum Materials Database"}, "values": {"filled_shells": {"Sc 3d": {"electrons_per_atom": 1.8, "centre_eV": -2.36, "lower_mark_eV": -5.6, "upper_mark_eV": -0.3}, "Rh 4d": {"electrons_per_atom": 8.4, "centre_eV": -2.67, "lower_mark_eV": -4.4, "upper_mark_eV": -1.2}, "Pd 4d": {"electrons_per_atom": 9.3, "centre_eV": -3.66, "lower_mark_eV": -4.5, "upper_mark_eV": -2.5}, "Pt 5d": {"electrons_per_atom": 8.9, "centre_eV": -3.89, "lower_mark_eV": -4.9, "upper_mark_eV": -2.5}, "Ga 4s": {"electrons_per_atom": 1.2, "centre_eV": -6.69, "lower_mark_eV": -8.5, "upper_mark_eV": -2.2}, "Ga 4p": {"electrons_per_atom": 2.4, "centre_eV": -2.79, "lower_mark_eV": -5.9, "upper_mark_eV": -0.4}}, "states_at_the_fermi_level_per_eV_per_atom": 0.68, "mean_states_per_eV_per_atom_in_ranges_from_the_fermi_level": {"−1.5 to 0 eV": 0.52, "−0.3 to 0 eV": 0.56, "0 to 0.3 eV": 0.64, "0 to 1.5 eV": 0.47}, "shares_at_the_fermi_level_percent": {"Sc 3d": 39, "Ga 4p": 34, "Rh 4d": 11, "Pt 5d": 3, "Pd 4d": 2, "Ga 4s": 1, "the rest": 9}, "states_at_the_fermi_level_per_eV_per_atom_of_its_element": {"Sc 3d": 0.79, "Rh 4d": 0.68, "Pd 4d": 0.13, "Pt 5d": 0.19, "Ga 4s": 0.026, "Ga 4p": 0.7}}, "ground_state": {"method": "r²SCAN", "program": "our DFT code", "energy_above_hull_meV_per_atom": 10, "magnetic_order": "none"}, "notes_on_the_results": {"notes": ["Within 1.5 eV of the Fermi level the density of states, per eV and atom and averaged over about 0.1 eV, is highest (0.71) at +1.40 eV. Within 1.5 eV of the Fermi level it is lowest (0.23) at +0.75 eV."]}, "run_times": {"this_property": ["Our DFT code, r²SCAN single point with density of states (9 atoms, 396 k-points, 2,420-point k-mesh for the density of states): 31 s on 16 vCPUs (AMD EPYC)."]}}